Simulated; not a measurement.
{"formula": "In2P2O7", "space_group": "P2_1/c", "property": "Seebeck coefficient against doping and temperature", "of": {"carriers": "holes"}, "method": {"name": "Boltzmann equation at a constant relaxation time, on HSE06's bands with spin–orbit coupling, as our own script fitted them to its levels and r²SCAN's", "program": "The DFT code and BoltzTraP2 26.3.1", "known_error": "In our only tests with gaps over 1 eV in r²SCAN, on three oxides and TiCoSb, whose gaps reach 2.2 eV, it fell short of all 14 measured coefficients, typically by a third. Our checks add no k-points between the lines that a note describes, so a value can occasionally be off by several times what they show, above all where many bands cross near an edge, as in a supercell."}, "notes": ["Each mass is that of one parabolic band with as many holes and the same conductivity or Seebeck coefficient.", "The values without an axis are for grains of all orientations side by side. In so low a symmetry the axes are the conductivity's principal ones, which are found anew at each doping and temperature.", "While one sign of carrier conducts, the coefficient depends on how the relaxation time changes with energy, and not on its length. The second set of values has scattering in proportion to the density of states, which in doped crystals missed measurements by more, nearly always falling short, and sometimes had the wrong sign.", "Doping only moves the Fermi level in the static crystal's bands, which is crude at 10²¹ per cm³. Phonon drag and polarons are left out, and whether the crystal can be so doped or so heated isn't calculated.", "The remaining notes are on the crystal's structure and ground state.", "The gap in r²SCAN is typically 20 to 30% too narrow, by our tests."], "caution": "Some of these results are doubtful; see the notes after them.", "values": {"net_doping_per_cm3": [1e+18, 1e+19, 1e+20, 1e+21], "seebeck_coefficient_microvolt_per_K": {"300 K": [701, 503, 306, 126], "600 K": [773, 574, 376, 182], "900 K": [805, 607, 408, 211]}, "seebeck_coefficient_with_scattering_by_density_of_states_microvolt_per_K": {"300 K": [656, 458, 261, 87], "600 K": [752, 553, 356, 174], "900 K": [823, 625, 428, 242]}, "seebeck_coefficient_by_axis_microvolt_per_K": {"best conducting": {"300 K": [683, 485, 288, 155], "600 K": [793, 595, 397, 199], "900 K": [814, 616, 417, 215]}, "second": {"300 K": [709, 510, 316, 100], "600 K": [748, 550, 351, null], "900 K": [null, null, null, null]}, "third": {"300 K": [724, 526, 326, 118], "600 K": [772, 573, 375, 181], "900 K": [812, 613, 415, 220]}}, "conductivity_over_relaxation_time_1e18_per_ohm_m_s": {"300 K": [0.005, 0.049, 0.49, 4.2], "600 K": [0.0038, 0.038, 0.37, 3.4], "900 K": [0.0031, 0.031, 0.31, 2.9]}, "conductivity_over_relaxation_time_by_axis_1e18_per_ohm_m_s": {"best conducting": {"300 K": [0.0062, 0.062, 0.6, 5.2], "600 K": [0.0049, 0.049, 0.49, 4.8], "900 K": [0.0043, 0.043, 0.43, 4.2]}, "second": {"300 K": [0.0055, 0.055, 0.55, 4.7], "600 K": [0.0039, 0.039, 0.38, null], "900 K": [null, null, null, null]}, "third": {"300 K": [0.0031, 0.031, 0.31, 2.8], "600 K": [0.0025, 0.025, 0.25, 2.2], "900 K": [0.0021, 0.021, 0.21, 2.0]}}, "fermi_level_below_the_valence_band_top_eV": {"300 K": [-0.15, -0.09, -0.03, 0.05], "600 K": [-0.36, -0.24, -0.12, 0.01], "900 K": [-0.58, -0.4, -0.22, -0.03]}, "conductivity_mass_in_electron_masses": {"300 K": [5.7, 5.7, 5.8, 6.7], "600 K": [7.5, 7.5, 7.6, 8.3], "900 K": [9.0, 9.0, 9.1, 9.7]}, "seebeck_mass_in_electron_masses": {"300 K": [5.0, 5.0, 5.0, 4.8], "600 K": [4.3, 4.3, 4.3, 4.1], "900 K": [3.7, 3.7, 3.7, 3.5]}, "highest_power_factor_over_relaxation_time_1e10_W_per_m_K2_s": {"300 K": 7.1, "600 K": 11, "900 K": 13}, "doping_at_that_power_factor_per_cm3": {"300 K": 6e+20, "600 K": 1e+21, "900 K": 1e+21}, "seebeck_coefficient_at_that_power_factor_microvolt_per_K": {"300 K": 164, "600 K": 182, "900 K": 211}, "gap_of_these_bands_eV": 4.83}, "structure": {"cell": {"a": 7.539, "b": 10.484, "c": 8.503, "beta": 106.08}, "sites": [["In", "4e", 0.1678, 0.1802, 0.0634], ["In", "4e", 0.2385, 0.5996, 0.2594], ["P", "4e", 0.1324, 0.5973, 0.8265], ["P", "4e", 0.4378, 0.6372, 0.6902], ["O", "4e", 0.0113, 0.0055, 0.221], ["O", "4e", 0.0743, 0.729, 0.7517], ["O", "4e", 0.1357, 0.5911, 0.0028], ["O", "4e", 0.3144, 0.6069, 0.5213], ["O", "4e", 0.3387, 0.5704, 0.8158], ["O", "4e", 0.3711, 0.0788, 0.77], ["O", "4e", 0.4553, 0.7211, 0.2322]], "relaxed_in": "r²SCAN", "starting_structure": "a measured one from the Crystallography Open Database"}, "ground_state": {"method": "r²SCAN", "program": "dft", "energy_above_hull_meV_per_atom": 40, "magnetic_order": "none"}, "notes_on_the_results": {"notes": ["The holes are so heavy that they may hop rather than move in bands, which the calculation assumes.", "The bands are r²SCAN's, corrected by a fit to HSE06's own levels at 34 k-points. Near the edges the fit misses a point that is left out of it by about 4 meV, on average.", "The bands have a gap of 4.83 eV, against a gap of 4.15 eV in r²SCAN with spin–orbit coupling.", "Within 0.3 eV of their top, the valence bands have maxima at the zone-boundary point k = (0.5, 0, 0) (one valley) and at the zone-boundary point k = (0.5, 0, −0.5) (one valley, 0.08 eV lower). Here k is in the reciprocal axes of the conventional cell. Valleys with a barrier of under 15 meV between them count as one. Where two bands cross, the interpolation can make the crossing look like a valley.", "The sums count the calculated bands' states within 1.2 eV of the band edges, with BoltzTraP2's limit on the Fermi function's argument (fd._FD_XMAX) set to 60. For the second set, our script finds the mean squared velocity at each energy in bins of 0.005 meV, on up to eight randomly shifted k-meshes.", "BoltzTraP2 interpolated the bands from 385 k-points that symmetry leaves distinct, and misses further points near the edges by about 2 meV. The crystal's lattice planes lie up to 10.5 Å apart, so each k-point near a band edge was put on a line of 12 across the zone, at right angles to those planes. As a check, the sums were repeated with lines of half as many, and with a Fourier series that is smoother from one line to the next, each time with other random shifts. That changes the given tables of Seebeck coefficients and conductivities by 5% or less, with a coefficient's size taken as at least 86 μV/K and at most 500. Any that it changes by over 5%, or doesn't give, is null, as is an axis's coefficient wherever its conductivity is. So is any mass or power factor that rests on one, or itself changes by over 10%, or whose best doping isn't settled.", "The highest power factor is sought among the dopings of 10¹⁷ to 10²¹ per cm³ that give the coefficient the carriers' own sign, and leave the Fermi level within 0.5 eV of the gap. At 600 and 900 K it is still rising at one of those limits."]}, "run_times": {"this_property": ["r²SCAN+SOC single point with band energies, 7 runs (44 atoms, 20 k-points): from 43 s (bands at 7 k-points) to 2.1 min (bands at 42 k-points) on 16 vCPUs, summing to 9.5 min.", "Gaussian-process model of a hybrid's correction to the bands, 3 runs: 1 s each on 4 vCPUs (AMD EPYC), summing to 3 s.", "HSE06+SOC single point with band energies, 5 runs (44 atoms, 6 k-points, bands at 6 k-points, light settings): 3.1 to 5.1 min each on 32 vCPUs (Intel Xeon), summing to 20 min.", "r²SCAN+SOC single point with band energies, 5 runs (44 atoms, 20 k-points): from 3.4 min (bands at 50 k-points) to 5.1 min (bands at 51 k-points) on 16 vCPUs (Intel Xeon), summing to 21 min.", "BoltzTraP2, band interpolation and Boltzmann transport, 3 runs (44 atoms, 11 bands): from 13 s (265 irreducible k-points) to 15 s (385 irreducible k-points) on 4 vCPUs (AMD EPYC), summing to 41 s.", "BoltzTraP2, band interpolation and search for valleys (44 atoms, 11 bands, 138 irreducible k-points): 2 s on 4 vCPUs (AMD EPYC).", "Together these used 19 vCPU-hours."]}}